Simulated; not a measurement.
{"formula": "La8CuIn2", "space_group": "C2/m", "property": "electric field gradients and quadrupole couplings", "method": {"name": "r²SCAN", "program": "dft", "known_error": "In our tests on 74 crystals, 83 quadrupole couplings of various elements lay typically 10% from the measured ones, and within 25% four times in five, though small ones can be far off."}, "notes": ["The gradients are for atoms at rest. Vzz is the tensor's principal value of largest size. A coupling is the size of eQVzz/h, for the isotope's tabulated quadrupole moment Q (Stone, IAEA, INDC(NDS)-0833, 2021). A site's number counts its element's sites in the structure's order.", "Spin–orbit coupling is left out, which can move the gradients at and beside In. In our tests it moved some heavy elements' by next to nothing, and Bi's in Bi₂Se₃ by over half."], "caution": "Some of these results are doubtful; see the notes after them.", "values": {"sites": {"La1": {"Vzz_1e21_V_per_m2": -3.57, "asymmetry": 0.02, "isotope": "139La", "quadrupole_coupling_size_MHz": 17.8, "highest_NQR_line_MHz": 3.81}, "La2": {"Vzz_1e21_V_per_m2": 9.6, "asymmetry": 0.95, "isotope": "139La", "quadrupole_coupling_size_MHz": 47.8, "highest_NQR_line_MHz": 9.25}, "La3": {"Vzz_1e21_V_per_m2": -4.61, "asymmetry": 0.17, "isotope": "139La", "quadrupole_coupling_size_MHz": 23.0, "highest_NQR_line_MHz": 4.9}, "La4": {"Vzz_1e21_V_per_m2": -11.4, "asymmetry": 0.61, "isotope": "139La", "quadrupole_coupling_size_MHz": 56.8, "highest_NQR_line_MHz": 11.7}, "Cu": {"Vzz_1e21_V_per_m2": 3.81, "asymmetry": 0.27, "Vzz_axis": "towards a neighbouring La", "isotope": "63Cu", "quadrupole_coupling_size_MHz": 20.2, "highest_NQR_line_MHz": 10.2}, "In": {"Vzz_1e21_V_per_m2": -5.96, "asymmetry": 0.84, "isotope": "115In", "quadrupole_coupling_size_MHz": 111, "highest_NQR_line_MHz": 17.5}}}, "structure": {"cell": {"a": 19.202, "b": 5.518, "c": 6.93, "beta": 107.46}, "sites": [["La", "4i", 0.0911, 0, 0.4282], ["La", "4i", 0.153, 0, 0.9476], ["La", "4i", 0.2886, 0, 0.7503], ["La", "4i", 0.4931, 0, 0.2187], ["Cu", "2a", 0, 0, 0], ["In", "4i", 0.3247, 0, 0.3025]], "relaxed_in": "r²SCAN", "starting_structure": "a calculated one from the Alexandria database"}, "ground_state": {"method": "r²SCAN", "program": "dft", "energy_above_hull_meV_per_atom": 20, "magnetic_order": "none"}, "notes_on_the_results": {"notes": ["By Löwdin's projections, Cu's d orbitals hold 9.66 electrons, and dxy + dx²−y² − (dxz + dyz)/2 − dz² is +0.01, with z along the axis of Vzz. These counts move charge from anions to cations, so they compare only between sites with like neighbours, and to about 0.03 electron. A positive imbalance makes Vzz more positive, but uneven p orbitals, which aren't counted, often outweigh it.", "At La1, La2, La3, La4 and In, a coarser mesh of k-points may change the gradient by up to a quarter, or by 0.04 × 10²¹ V/m² where it is small.", "Where the asymmetry is near 1, Vzz's sign and axis say little."]}, "run_times": {"this_property": ["r²SCAN single point with electric field gradients, 2 runs (11 atoms): 20 s (280 k-points) and 30 s (576 k-points) on 16 vCPUs (AMD EPYC).", "r²SCAN single point (11 atoms, 280 k-points): 29 s on 16 vCPUs (AMD EPYC).", "Together these used 21 vCPU-minutes."]}}